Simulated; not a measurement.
{"formula": "CsCl", "space_group": "Pm-3m", "property": "the electronic and static permittivities, Born charges and optical vibrations at Γ", "method": {"name": "the dielectric response, starting from the crystal as relaxed in HSEsol", "program": "our DFT code", "run_in": "HSEsol", "as_run": ["Our DFT code calculated the response to a field and the vibrations at Γ by perturbation theory in HSEsol, for the relaxed crystal."], "by_quantity": ["birefringence: HSEsol, of the electrons alone, at long wavelengths; in size", "refractive index: HSEsol, of the electrons alone, at long wavelengths"], "in_general": "Perturbation theory gives the electronic permittivity and, except in most magnets, the Born charges. Where it can't take the ground state's functional, another stands in. Harmonic vibrations give the ions' part. Against measurements, r²SCAN's electronic permittivity was typically 5% off (HSE06's 2%), at worst 31% high or 66% low, and the top frequency 3%. Across 120 crystals, r²SCAN's static permittivity was typically 4% off below 20, and 21% above. Our DFT code gives the electrons' response and force constants. A repeat uses VASP. Our own scripts take slopes where runs give only forces or Berry phases, impose symmetry and sum rules, find the modes, and apply Gonze and Lee's formulas."}, "notes": ["Our DFT code calculated the response to a field and the vibrations at Γ by perturbation theory in HSEsol, for the relaxed crystal."], "structure": {"cell": {"a": 4.073}, "sites": [["Cs", "1a", 0, 0, 0], ["Cl", "1b", 0.5, 0.5, 0.5]], "relaxed_in": "HSEsol", "starting_structure": "a measured one from the Crystallography Open Database"}, "values": {"electronic_permittivity": 2.79, "static_permittivity": 7.9, "refractive_index": 1.671, "birefringence": 0, "lowest_optical_vibration_at_Γ_in_cm⁻¹": 95, "highest_vibration_at_Γ_without_the_longitudinal_shift_in_cm⁻¹": 95, "highest_vibration_at_Γ_with_the_longitudinal_shift_in_cm⁻¹": 159}, "notes_on_the_results": {"notes": ["Electronic permittivity ε∞, with the ions held: 2.79. Well below the gap and above the vibrations, the mean gives a refractive index of 1.671.", "Born charges in e, as means over directions: Cs +1.32, Cl −1.32.", "Static permittivity, with the ions free and the cell held: 7.88. The ions' part comes from the vibration at 95 cm⁻¹, whose kinetic energy is 79% Cl and 21% Cs.", "Optical vibrations at Γ, without the longitudinal shift, in cm⁻¹: 95* (×3). Those marked * are infrared-active. With the field that a long polar wave brings, the highest frequency in any direction is 159 cm⁻¹."]}, "run_times": {"this_calculation": ["Our DFT code, HSEsol DFPT Γ-point phonons with their ground state (2 atoms, 128 k-points): 28 s on 16 vCPUs (Intel Xeon).", "Our DFT code, HSEsol single point (2 atoms, 32 k-points): 6 s on 16 vCPUs (Intel Xeon).", "Our DFT code, HSEsol DFPT permittivity and Born charges with their ground state (2 atoms, 32 k-points, 32-point k-mesh for the field's response in a reduced basis, 3×3×3 k-mesh for the exact exchange in that response): 85 s on 16 vCPUs (Intel Xeon).", "Together these used 32 vCPU-minutes."]}}